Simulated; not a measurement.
{"formula": "La2Ir2Al", "space_group": "Cmce", "property": "electric field gradients and quadrupole couplings", "method": {"name": "r²SCAN", "program": "dft", "known_error": "These runs use's own PAW data, which differ from the ground state's."}, "notes": ["The gradients are for atoms at rest. Vzz is the tensor's principal value of largest size. A coupling is the size of eQVzz/h, for the isotope's tabulated quadrupole moment Q (Stone, IAEA, INDC(NDS)-0833, 2021).", "Spin–orbit coupling is left out, which can move the gradients at and beside Ir. In our tests it moved some heavy elements' by next to nothing, and Bi's in Bi₂Se₃ by over half."], "caution": "Some of these results are doubtful; see the notes after them.", "structure": {"cell": {"a": 5.978, "b": 10.123, "c": 7.381}, "sites": [["La", "8f", 0, 0.1632, 0.4078], ["Ir", "8e", 0.25, 0.4088, 0.25], ["Al", "4a", 0, 0, 0]], "relaxed_in": "r²SCAN", "starting_structure": "a calculated one, made by putting other elements into a structure from the Materials Project or the Crystallography Open Database and relaxing it with the learned potential PET-OMat"}, "values": {"sites": {"La": {"Vzz_1e21_V_per_m2": -9.82, "asymmetry": 0.25, "isotope": "139La", "quadrupole_coupling_size_MHz": 48.9, "highest_NQR_line_MHz": 10.4}, "Ir": {"Vzz_1e21_V_per_m2": -27.1, "asymmetry": 0.22, "Vzz_axis": "at 37° to its shortest bond (to Al)", "isotope": "191Ir", "quadrupole_coupling_size_MHz": 536, "highest_NQR_line_MHz": 270}, "Al": {"Vzz_1e21_V_per_m2": 4.27, "asymmetry": 0.5, "isotope": "27Al", "quadrupole_coupling_size_MHz": 15.1, "highest_NQR_line_MHz": 4.35}}}, "ground_state": {"method": "r²SCAN", "program": "dft", "energy_above_hull_meV_per_atom": 30, "magnetic_order": "none"}, "notes_on_the_results": {"notes": ["By Löwdin's projections in the DFT code, Ir's d orbitals hold 8.13 electrons, and dxy + dx²−y² − (dxz + dyz)/2 − dz² is +0.11, with z along the axis of Vzz. These counts move charge from anions to cations, so they compare only between sites with like neighbours, and to about 0.03 electron. A positive imbalance makes Vzz more positive, but uneven p orbitals, which aren't counted, often outweigh it.", "The gradient at Ir is less sure than the known error says.", "At La and Al, a coarser mesh of k-points may change the gradient by up to a quarter, or by 0.04 × 10²¹ V/m² where it is small.", "The remaining notes are on the crystal's structure and ground state.", "The crystal lies 30 meV per atom above another structure of this formula, one from Alexandria in space group C2/c."]}, "run_times": {"this_property": ["r²SCAN single point with electric field gradients (10 atoms, 1,792 k-points): 2.0 min on 4 vCPUs (Intel Xeon).", "r²SCAN single point with electric field gradients on a coarser k-mesh as a check (10 atoms, 896 k-points): 1.7 min on 4 vCPUs (Intel Xeon).", "r²SCAN single point (10 atoms, 480 k-points): 67 s on 4 vCPUs (Intel Xeon).", "Together these used 20 vCPU-minutes."]}}